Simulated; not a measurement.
{"formula": "Zn2GeSiN4", "space_group": "I-4", "property": "point defect", "of": {"defect": "P on Si's site"}, "method": {"name": "HSE06 supercell at one k-point, with the atoms held where r²SCAN left them after a search in PBEsol, and corrected for its size", "program": "VASP 6.6.1, with our DFT code for the band gap and the permittivities, and pydefect 0.10.1 for the correction", "known_error": "Twenty donors' levels were 0.13 eV from measured ones on average, but the eight deeper than 0.1 eV were 0.3 off and the worst 1.2."}, "notes": ["Charges from +1 to −1 were calculated, in a supercell of 80 atoms whose images lie 9.6 Å apart. There, at one mean-value k-point, away from Γ, VASP relaxed ten defect structures with PBEsol, and then, with r²SCAN, the best at each charge that the defect held. A relaxation stops, often at its first step in the second functional, once it is predicted to gain under 4 meV more in the first or 8 meV in the second, and that gain is counted. One that runs out of steps may have up to 50 meV left. The size correction (after Kumagai and Oba) uses a static permittivity of 9.5 to 9.8 by axis.", "Only the nearest neighbours are listed, so longer bonds may be left out.", "The remaining notes are on the crystal's structure and ground state.", "The gap in r²SCAN is typically 20 to 30% too narrow, by our tests."], "caution": "Some of these results are doubtful; see the notes after them.", "structure": {"cell": {"a": 4.496, "c": 8.515}, "sites": [["Zn", "2a", 0, 0, 0], ["Zn", "2c", 0, 0.5, 0.25], ["Ge", "2b", 0, 0, 0.5], ["Si", "2d", 0, 0.5, 0.75], ["N", "8g", 0.2059, 0.2607, 0.6299]], "relaxed_in": "r²SCAN", "starting_structure": "a calculated one from the Open Quantum Materials Database"}, "values": {"host_band_gap_eV": 4.0, "stable_charges": [1, 0], "transition_levels": [{"charges": "+1/0", "above_valence_band_eV": 3.96, "below_conduction_band_eV": 0.04, "kind": "shallow donor"}]}, "ground_state": {"method": "r²SCAN", "program": "our DFT code", "energy_above_hull_meV_per_atom": 9, "magnetic_order": "none"}, "notes_on_the_results": {"notes": ["VASP then ran HSE06 on two of the defect's structures and on the perfect cell, with the atoms held. Those are the states that were stable in r²SCAN or might become so, and the hybrid hasn't tested any other charge. The valence-band top is the perfect cell's highest level, moved by r²SCAN's step from its k-point to the true top, and the gap of 4.0 eV is HSE06's by our DFT code.", "As the Fermi level rises through the gap, the defect's charge goes from +1 to 0. (+1/0) is shallow: no deeper state of its electron was found, and a hydrogen-like model with a calculated band mass of 0.27 free-electron masses binds it by roughly 0.04 eV. No negative state was found to be stable in the gap.", "Counting from the valence-band top, the study from r²SCAN's energies, in the same gap, has (+1/0) shallow, about 0.04 eV from the conduction-band bottom by a hydrogen-like model.", "At a charge of +1, it has 4 N at 1.67 Å, where Si had 4 N at 1.75 Å.", "In HSE06 some of the charge is in a band at a charge of 0, so that state is left out.", "At a charge of −1 the extra electrons spread widely from each of the search's usual starting structures that settled in PBEsol, whose conduction band lies too low. So three distorted starting structures were relaxed again at a k-point where that band lies 0.95 eV higher. The lowest structure that kept those electrons localised was relaxed in r²SCAN at the usual k-point, and kept them there too.", "These further numbers aren't settled. A state at a charge of 0 isn't counted, since some of the charge is in a band. If it is counted, then by HSE06's own states, at +1 and 0, (+1/0) lies 0.35 eV inside the conduction band. The energy of so spread an electron depends on the cell. At its one k-point, the perfect crystal's lowest empty level lies 0.76 eV above the conduction-band bottom, and the electron gains up to 0.15 eV by exchange with itself.", "A shallow level's depth isn't the hybrid's own, since the model takes its mass and permittivity from the study in r²SCAN. HSE06 often makes so wide a gap too narrow, by a few tenths of an eV or, in the widest, by over 2 eV, so levels may lie further from one edge or both than is given, and one just inside the true gap may be missed.", "Another form of this crystal is 4 meV per atom lower, so this one may be unstable to a distortion that this supercell can't hold."]}, "run_times": {"this_property": ["Our DFT code, r²SCAN single point (8 atoms, 5×5×5 k-mesh): 5 s on 4 vCPUs (AMD EPYC).", "Our DFT code, HSE06 single point with band energies (8 atoms, 75 k-points, bands at 3 k-points): 25 s on 16 vCPUs (AMD EPYC).", "Our DFT code, r²SCAN single point with band energies (8 atoms, 245 k-points, bands at 4 k-points): 7 s on 4 vCPUs (AMD EPYC).", "Our DFT code, r²SCAN DFPT Γ-point phonons, permittivity and Born charges with their ground state (8 atoms, 5×5×5 k-mesh, further k-points of its own for the field's response): 21 s on 16 vCPUs (Intel Xeon).", "pydefect, finite-size charge corrections, 14 runs: 2 to 5 s each on 4 vCPUs (AMD EPYC), summing to 36 s.", "Its runs, timed or not, include those on the perfect crystal, and the semilocal search for the defect's structures."]}}